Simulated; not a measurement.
{"subject": "Diffusion of one Cu adatom on Cu(100) with Mg in a quarter of its top layer", "series": ["Adatoms on Cu(100) with Mg in a quarter of its top layer, in which the adatom changes", "Cu adatoms on Cu(100), with a solute in a quarter of its top layer, in which the solute changes"], "substrate": "The cell has Cu₇₆Mg₄ and one adatom, in 10.07 × 10.07 Å at 90°, and is 22.6 Å high. It was cut from the fcc crystal (a = 3.561 Å in r²SCAN+rVV10), with close-packed rows along x, and its lowest 32 atoms are held. The added element's arrangement is a chosen model, p(2×2), and wasn't compared with others, such as mixed, clustered or misfitted ones. The clean slab was relaxed in each semilocal method, also from one random shake, which found nothing lower by over 0.02 eV. No other reconstruction was tried, whatever the real face does.", "method": {"r²SCAN+rVV10": "Plane-wave PAW in the DFT code, with a cutoff of 450 eV (the middle of a smooth one), 3 × 3 k-points centred on Γ, Gaussian smearing of 0.15 eV extrapolated to zero, and a dipole correction. Sites and saddles were run without spin, unless a test of each found a lower magnetic state. Each site and saddle is converged to 0.03 eV/Å on DFT's own forces, and each saddle's DFT curvature along its path is negative or nearly zero, unless a doubt says otherwise. Forces had an SCF tolerance of 1e-6 eV an atom, which is looser than the default. Each energy had the default, and the program's search for lower electronic states.", "PBEsol": "Converged in the same way at its own lattice constant (+0.1%), with a cutoff of 420 eV. Its points began at r²SCAN+rVV10's, and it had no search of its own for other sites or paths.", "RPBE": "Converged in the same way at its own lattice constant (+3.2%), with a cutoff of 420 eV. Its points began at r²SCAN+rVV10's, and it had no search of its own for other sites or paths.", "search": "The learned potential PET-MAD-S v1.6.0, corrected to this case's 20 r²SCAN+rVV10 points, proposed the structures. From 9 unlike places it found 1 site and traced 2 paths between sites, and 5 exchanges with one surface atom, of which DFT followed the lowest if it came within about 0.6 eV of the hops. Every energy here is DFT's, but which sites a saddle joins, and the stability of each point in other directions, rest on that corrected potential.", "left_out": "The energies have no zero-point or thermal part, and no spin–orbit coupling. The cell is neutral, and the surface has no defects but those named."}, "known_errors": ["No measurement on a strained, capped, alloyed or partly covered metal was compared. Against 87 measured barriers on flat faces, mostly of metals, r²SCAN+rVV10's median error is 26% (0.08 eV), more often too high than too low, which misses our mark of 20%. Between cases that share an adatom or a substrate and differ by over 0.1 eV, it has the right order in 169 of 186 pairs, with a mean error of 47% of the mean difference. The measurements have errors too, and those of different laboratories sometimes differ severalfold. On the 67 that all three have, the median errors are 25% in r²SCAN+rVV10, 26% in PBEsol and 19% in RPBE.", "Against 26 measured adsorption energies of metal atoms, nearly all on metals, r²SCAN+rVV10's median error is 26% (0.53 eV; always guessing the measured median gives 15%), and it binds too strongly in 21. That misses our mark of 10%.", "A harder search from other starts, begun on another potential, was made for 24 random cases of this sort. It changed none of 31 barriers by over 0.03 eV, and 2 more had a value in only one of the searches. Rearranged structures are only met by chance, and it met one over 0.1 eV below the usual search's lowest in 1 of those cases. In one its lowest site was 1.6 eV (20%) higher.", "In 15 random cases on flat metals, two more layers with a finer k-mesh and more vacuum changed barriers by a mean of 0.01 eV (2% of their mean size) and at most 0.03 eV, and adsorption energies by a mean of 0.04 eV (1% or less of their mean size) and at most 0.14 eV. In 1 case the larger cell gave no barrier. In one more the two cells' lowest sites were unlike structures, 2.8 eV apart.", "In 11 random cases on flat metals, a wider cell changed barriers by a mean of 0.01 eV (3% of their mean size) and at most 0.07 eV, and adsorption energies by a mean of 0.04 eV (1% of their mean size) and at most 0.11 eV. In one more the two cells' lowest sites were unlike structures, 1.1 eV apart."], "meanings": "An adsorption energy is from the clean slab and the free atom, and is negative where the atom binds. A barrier for hopping is the highest saddle on the lowest route that was found from the adatom's lowest site to a copy of it, less that site's energy. A structure counts as rearranged, and not as a site, if an atom of the slab has left its place, or if the adatom lies over 2 Å below where it would touch the slab from above (by covalent radii).", "doubts": ["Some of these results are doubtful; see the notes after them."], "energies_eV": {"barrier for hopping, in the easiest direction": {"r²SCAN+rVV10": 0.601, "PBEsol": 0.598, "RPBE": 0.453}, "adsorption energy": {"r²SCAN+rVV10": -3.338, "PBEsol": -3.3, "RPBE": -2.506}}, "not_found": ["The barrier for exchange with a surface atom isn't given in r²SCAN+rVV10, PBEsol and RPBE, as r²SCAN+rVV10's lowest route slides a whole endless row of the surface, which only so small a cell allows. That route's top lies 0.40, 0.39 and 0.27 eV above the site.", "The adsorption energy in the rearranged structure isn't given in r²SCAN+rVV10, as a structure that it uses has a whole endless row of the surface slid along, which only so small a cell allows."], "agreement_between_methods": ["The barrier for hopping spans 0.148 eV among these 3 methods, or 27% of their mean size.", "The adsorption energy spans 0.832 eV among these 3 methods, or 27% of their mean size.", "They agree on the sign of each energy that more than one of them gives."], "rates_per_second": {"about": "At 25, 100, 250 and 400 °C, for crossing one copy of that saddle from the site that its barrier counts from, by transition-state theory with no tunnelling or recrossing. Every method takes r²SCAN+rVV10's prefactors, which treat the adatom alone, on a held slab, as a quantum harmonic oscillator. The prefactors haven't been checked against measurements, and an error of 0.1 eV in a barrier changes a rate 49-fold at 25 °C and 5.6-fold at 400 °C.", "hopping, in the easiest direction": {"prefactor": "8.1e12, 8.1e12, 8.0e12, 8.0e12 (from vibrations of 3.1, 3.8 and 5.1 THz at the site, and 1.3 and 5.8 THz across the saddle)", "r²SCAN+rVV10": "5.6e2, 6.2e4, 1.3e7, 2.5e8", "PBEsol": "6.3e2, 6.8e4, 1.4e7, 2.7e8", "RPBE": "1.8e5, 6.2e6, 3.5e8, 3.3e9", "fastest_over_slowest": "3.2e2, 1.0e2, 27, 13"}}, "routes_in_r²SCAN+rVV10": {"barrier for hopping, in the easiest direction": "Routes of this height span the whole plane. On the corrected potential one of them has 2 moves, of 2.1 and 3.0 Å, and advances by (0.0, -5.0) Å."}, "sites_and_saddles_in_r²SCAN+rVV10": {"lowest site": {"place": "0.3 Å from a fourfold hollow", "nearest_neighbours_A": "1 Cu at 2.34, 2 Cu at 2.40, 1 Mg at 2.59", "height_over_the_clean_slab's_outermost_atom_A": 1.24, "most_displaced_atom_of_the_slab": "Mg, by 0.23 Å", "adatom's_Bader_charge_e": -0.33, "adatom's_Hirshfeld_moment_muB": 0.0, "change_in_the_work_function_eV": -0.03, "atoms_around_the_adatom_A": "Cu 0.00 0.00 0.00; Cu 1.14 1.14 -1.70; Cu 0.92 -1.42 -1.70; Cu -1.42 0.93 -1.70; Mg -1.64 -1.64 -1.16; Cu -0.23 -0.23 -3.51; Mg 3.43 -1.47 -1.21; Mg -1.47 3.44 -1.21; Cu 2.28 -0.22 -3.45; Cu -0.22 2.28 -3.45; Cu 3.61 1.04 -1.79; Cu 1.03 3.61 -1.79"}, "saddle of the hop": {"energy_over_the_lowest_site_eV": 0.601, "place": "the site atop an atom", "nearest_neighbours_A": "1 Cu at 2.22", "height_over_the_clean_slab's_outermost_atom_A": 1.58, "most_displaced_atom_of_the_slab": "Mg, by 0.11 Å", "adatom's_Bader_charge_e": -0.4, "adatom's_Hirshfeld_moment_muB": 0.0, "change_in_the_work_function_eV": -0.08, "adatom's_rough_share_of_the_motion_along_the_path": 0.92, "atoms_around_the_adatom_A": "Cu 0.00 0.00 0.00; Cu 0.00 0.00 -2.22; Mg -2.45 0.00 -1.49; Mg 2.46 0.00 -1.49; Cu 0.01 -2.49 -1.98; Cu 0.00 2.49 -1.98; Cu -2.52 -2.51 -2.11; Cu -2.52 2.51 -2.11; Cu 2.53 2.51 -2.11; Cu 2.53 -2.51 -2.11"}, "saddle of the exchange, whose barrier isn't given": {"nearest_neighbours_A": "1 Cu at 2.31, 1 Cu at 2.33, 1 Cu at 2.36, 1 Mg at 2.63, 1 Mg at 2.67", "height_over_the_clean_slab's_outermost_atom_A": 0.82, "most_displaced_atom_of_the_slab": "Cu, by 2.28 Å, with its neighbours 1 Cu at 2.31, 1 Cu at 2.34, 1 Cu at 2.37, 1 Mg at 2.69, 1 Mg at 2.72 Å", "adatom's_Bader_charge_e": -0.46, "adatom's_Hirshfeld_moment_muB": 0.0, "change_in_the_work_function_eV": 0.19, "adatom's_rough_share_of_the_motion_along_the_path": 0.61, "atoms_around_the_adatom_A": "Cu 0.00 0.00 0.00; Cu 2.30 0.00 0.12; Cu -1.38 1.32 -1.34; Cu -1.50 -1.32 -1.27; Mg 1.13 -2.28 -0.68; Mg 1.12 2.33 -0.66; Cu -0.11 -0.02 -2.95; Cu 2.34 -0.02 -2.97; Cu -0.13 -2.51 -3.06; Cu -0.12 2.52 -3.06; Cu -2.66 0.01 -3.03; Cu 3.59 1.30 -1.33; Cu 3.71 -1.31 -1.27; Cu -1.18 -3.80 -1.31; Mg -3.93 1.22 -0.81"}, "rearranged structure": {"energy_over_the_lowest_site_eV": -0.215, "nearest_neighbours_A": "1 Cu at 2.32, 1 Cu at 2.41, 1 Cu at 2.44, 1 Mg at 2.58", "height_over_the_clean_slab's_outermost_atom_A": 1.24, "most_displaced_atom_of_the_slab": "Mg, by 2.65 Å, with its neighbours 1 Cu at 2.54, 1 Cu at 2.58, 1 Cu at 2.61, 1 Cu at 2.62, 1 Cu at 2.71, 1 Cu at 2.75, 1 Cu at 2.81, 1 Cu at 2.83, 1 Cu at 2.98 Å", "adatom's_Bader_charge_e": -0.32, "adatom's_Hirshfeld_moment_muB": 0.0, "change_in_the_work_function_eV": -0.02, "atoms_around_the_adatom_A": "Cu 0.00 0.00 0.00; Cu -1.12 1.01 -1.76; Cu -0.93 -1.44 -1.70; Cu 1.45 1.09 -1.64; Mg 1.63 -1.59 -1.22; Cu 0.26 -0.22 -3.49; Mg -1.02 3.58 -1.26; Mg -3.45 -1.46 -1.27; Cu -3.59 1.15 -1.73; Cu 0.21 2.28 -3.46; Cu -2.29 -0.23 -3.47"}}, "clean_surface": {"work_function_eV": {"r²SCAN+rVV10": 4.05, "PBEsol": 4.03, "RPBE": 3.83}, "top_layer's_d_band_centre_from_the_Fermi_level_eV": {"r²SCAN+rVV10": {"Cu": -2.71}}}, "free_atom": {"moment_muB": {"r²SCAN+rVV10": 1.0, "PBEsol": 1.0, "RPBE": 1.0}}, "notes_on_the_results": {"doubts": ["The search met a structure in which the atom has gone beneath the surface, or displaced or reacted with its atoms, and which is 0.21 eV lower in r²SCAN+rVV10. So any barriers are those of a metastable adatom, and the barrier to that structure, which wasn't calculated, may be lower."]}, "run_times": ["r²SCAN+rVV10 relaxation of a bulk metal in the DFT code (1 atoms): 8 s on 8 vCPUs (AMD EPYC).", "r²SCAN+rVV10 relaxation of a clean slab (80 atoms): 413 s on 16 vCPUs (AMD EPYC).", "search for sites and paths on the learned potential PET-MAD-S v1.6.0 (81 atoms): 624 s on 8 vCPUs (AMD EPYC).", "r²SCAN+rVV10 single points that steer the search in the DFT code, 4 runs (81 atoms): 63 to 228 s each on 16 vCPUs (AMD EPYC).", "search for sites and paths on the learned potential PET-MAD-S v1.6.0, corrected to the DFT points so far, 2 runs (81 atoms): 573 to 591 s each on 8 vCPUs (AMD EPYC).", "r²SCAN+rVV10 points that settle a minimum, and its search for lower states, in the DFT code, 2 runs (81 atoms): 525 to 589 s each on 16 vCPUs (AMD EPYC).", "r²SCAN+rVV10 points that settle a saddle, and its search for lower states, in the DFT code, 2 runs (81 atoms): 742 to 783 s each on 16 vCPUs (AMD EPYC).", "r²SCAN+rVV10 single point of a clean slab, with the search for lower states, in the DFT code (80 atoms): 617 s on 16 vCPUs (AMD EPYC).", "r²SCAN+rVV10 states of a free atom in the DFT code (1 atoms): 31 s on 8 vCPUs (AMD EPYC).", "r²SCAN+rVV10 single points for the adatom's vibrations in the DFT code, 2 runs (81 atoms): 210 to 283 s each on 16 vCPUs (AMD EPYC).", "PBEsol relaxation of a bulk metal in the DFT code (1 atoms): 7 s on 8 vCPUs (AMD EPYC).", "PBEsol relaxation of a clean slab, 2 runs (80 atoms): 27 to 254 s each on 16 vCPUs (AMD EPYC).", "PBEsol single point of a clean slab, with the search for lower states, in the DFT code (80 atoms): 394 s on 16 vCPUs (AMD EPYC).", "PBEsol states of a free atom in the DFT code (1 atoms): 11 s on 8 vCPUs (AMD EPYC).", "PBEsol points that settle a minimum, and its search for lower states, in the DFT code (81 atoms): 259 s on 16 vCPUs (AMD EPYC).", "PBEsol points that settle a saddle, and its search for lower states, in the DFT code, 2 runs (81 atoms): 345 to 361 s each on 16 vCPUs (AMD EPYC).", "RPBE relaxation of a bulk metal in the DFT code (1 atoms): 6 s on 8 vCPUs (AMD EPYC).", "RPBE relaxation of a clean slab, 2 runs (80 atoms): 45 to 400 s each on 16 vCPUs (AMD EPYC).", "RPBE single point of a clean slab, with the search for lower states, in the DFT code (80 atoms): 393 s on 16 vCPUs (AMD EPYC).", "RPBE states of a free atom in the DFT code (1 atoms): 11 s on 8 vCPUs (AMD EPYC).", "RPBE points that settle a minimum, and its search for lower states, in the DFT code (81 atoms): 335 s on 16 vCPUs (Intel Xeon).", "RPBE points that settle a saddle, and its search for lower states, in the DFT code, 2 runs (81 atoms): 343 to 464 s each on 16 vCPUs (AMD EPYC)."]}